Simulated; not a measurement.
{"formula": "Rb3CaF6", "space_group": "P-1", "property": "effective masses", "method": {"name": "r²SCAN without spin–orbit coupling or phonons, as the bare bands' conductivity masses, averaged over each edge's carriers at 300 K", "program": "The DFT code and BoltzTraP2 26.3.1"}, "notes": ["A carrier's mass is the harmonic mean over directions.", "The distance to the next band is the least at one k-point, among the states within 0.1 eV of the edge.", "A density-of-states mass is that of one band with both spins which would hold as many carriers.", "The moments are held in their order, which a real crystal may have lost at 300 K. Another order, even of nearly the same energy, can halve or double a heavy mass.", "Values are capped at 50 mₑ. A heavier mass is only rough, and the interpolation's noise can make it far too light.", "Coordinates of k are in the reciprocal axes of the conventional cell.", "The remaining notes are on the crystal's structure and ground state.", "Where the moments lie on non-metals, the gap in r²SCAN can be far narrower than a hybrid functional's.", "r²SCAN can choose the wrong magnetic order, or give one to a crystal that really has none."], "caution": "Some of these results are doubtful; see the notes after them.", "structure": {"cell": {"a": 5.605, "b": 6.646, "c": 6.813, "alpha": 95.77, "beta": 113.6, "gamma": 114.42}, "sites": [["Rb", "1a", 0, 0, 0], ["Rb", "2i", 0.4591, 0.1866, 0.7283], ["Ca", "1g", 0, 0.5, 0.5], ["F", "2i", 0.0595, 0.7848, 0.3389], ["F", "2i", 0.2285, 0.7715, 0.8261], ["F", "2i", 0.501, 0.6025, 0.6179]], "relaxed_in": "r²SCAN", "starting_structure": "a calculated one from the Alexandria database"}, "values": {"electron_mass_mₑ": 13, "electron_masses_by_direction_mₑ": {"at 9° from [111]": 6.3, "at 8° from a": 15, "at 2° from [01−1]": "over 50"}, "electron_density_of_states_mass_mₑ": 8.6, "effective_density_of_conduction_states_at_300_K_per_cm3": 6.3e+20, "conduction_bottom_at": "zone-boundary point k = (−0.5, 0.5, 0.5)", "distance_to_the_next_conduction_band_of_its_spin_eV": "over 5", "distance_to_the_conduction_bottom_of_the_other_spin_eV": "over 5", "hole_mass_mₑ": 5.7, "hole_masses_by_direction_mₑ": {"along [111]": 2.0, "at 10° from [1−11]": "over 50", "at 21° from [11−1]": "over 50"}, "hole_density_of_states_mass_mₑ": 10, "effective_density_of_valence_states_at_300_K_per_cm3": 8.1e+20, "valence_top_at": "zone-boundary point k = (0, 0.5, −0.5)", "distance_to_the_next_valence_band_of_its_spin_eV": 0.01, "distance_to_the_valence_top_of_the_other_spin_eV": 0.03}, "ground_state": {"method": "r²SCAN", "program": "dft", "energy_above_hull_meV_per_atom": 70, "magnetic_order": "ferromagnetic", "kind_of_order_is_decided_in_this_method": false}, "notes_on_the_results": {"notes": ["Electrons, whose edge lies at the zone-boundary point k = (−0.5, 0.5, 0.5): 6.30 mₑ at 9° from [111], 15.1 at 8° from a and 3000 at 2° from [01−1], with a harmonic mean of 13.3. Their density-of-states mass, that of one band with both spins which would hold as many carriers as all their valleys do, is 8.55 mₑ. At the edge's own wavevector, the next band of its spin lies 7.56 eV higher. Among the states within 0.1 eV of the edge, that vertical distance falls to about 5.95 eV. The other spin's edge lies about 5.77 eV higher.", "Holes, whose edge lies at the zone-boundary point k = (0, 0.5, −0.5): 2.01 mₑ along [111], 54 at 10° from [1−11] and 75 at 21° from [11−1], with a harmonic mean of 5.66. Their density-of-states mass, that of one band with both spins which would hold as many carriers as all their valleys do, is 10.2 mₑ. At the edge's own wavevector, the next band of its spin lies 0.19 eV lower. Among the states within 0.1 eV of the edge, that vertical distance falls to about 0.01 eV. The other spin's edge lies about 0.03 eV lower.", "The gap of these bands, 0.90 eV, is well under HSE06's, 2.49, so their edges may be other states than the real ones, or have other shapes.", "The remaining notes are on the crystal's structure and ground state.", "The magnetic order is undecided, since the lowest states are too close to rank with confidence."], "on_the_method": {"known_error": "We have no test on magnets or on bands as narrow as its electrons' and holes', whose masses depend strongly on the functional, and whose real carriers often hop as small polarons."}}, "run_times": {"this_property": ["r²SCAN single point with band energies, 5 runs (10 atoms, 224 k-points, spin-polarised): from 34 s (bands at 146 k-points) to 41 s (bands at 320 k-points) on 16 vCPUs (Intel Xeon), summing to 3.0 min.", "BoltzTraP2, band interpolation and Boltzmann transport (10 atoms, 18 bands, 678 irreducible k-points): 19 s on 4 vCPUs (AMD EPYC).", "Together these used 50 vCPU-minutes."]}}